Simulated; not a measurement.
{"formula": "MgGa2", "space_group": "P6_3/mmc", "property": "surface energy and work function", "of": {"face": "(1 0 -1 2)", "termination": "half a plane of Mg, with Ga at 0.15 Å beneath it as cut"}, "method": {"name": "r²SCAN on a slab", "program": "dft", "known_error": "In our r²SCAN tests, work functions were 0.2 eV too low on average and up to 0.7 (37 faces of 16 crystals), and five elements' mean surface energies within 21% of measurement; compounds' are untested."}, "notes": ["The surface stress is rough: in our test on one face of a metal, it went from 0.8 to 1.9 N/m with the mesh and the thickness.", "The cut leaves half of one plane on each side, and a face that ends in a whole plane can have very different values.", "The cut breaks 36.8 Mg–Ga (2.82 to 3.25 Å), 13.8 Ga–Ga (2.58 to 2.73 Å) and 4.6 Mg–Mg (3.47 Å) bonds per nm², for the two new faces together.", "The slab is bare and stoichiometric. A learned potential (PET-OMat) chose its cut and starting positions, from which r²SCAN relaxed it. A reconstruction may have been missed, and no other thickness was tried."], "caution": "Some of these results are doubtful; see the notes after them.", "values": {"surface_energy_J_per_m2": 0.9, "work_function_eV": 3.82, "tensile_surface_stress_averaged_over_directions_N_per_m": 0.9, "outer_atoms_move_out_from_slab_middle_A": {"Mg": 0.02}}, "structure": {"cell": {"a": 4.283, "c": 6.937}, "sites": [["Mg", "2b", 0, 0, 0.25], ["Ga", "4f", "1/3", "2/3", 0.0533]], "relaxed_in": "r²SCAN", "starting_structure": "a measured one from the Crystallography Open Database", "slab": {"atoms": 30, "thickness_A": 12.7, "surface_cell": {"a": 4.28, "b": 10.16, "gamma": 90.0}}}, "ground_state": {"method": "r²SCAN", "program": "dft", "energy_above_hull_meV_per_atom": 0, "magnetic_order": "none"}, "notes_on_the_results": {"notes": ["Relaxing forms new Ga–Ga bonds of 2.87 Å in place of severed ones.", "It moves Ga atoms by up to 1.5 Å, so the values are of a face that has rearranged, and may no longer end as it was cut.", "Another cut of this face gives 0.83 J/m²."]}, "run_times": {"this_property": ["The learned potential PET-OMat, first guess at the structure, which DFT may not use (6 atoms): 10 s on 4 vCPUs (AMD EPYC).", "The learned potential PET-OMat, screening and relaxations of candidate slabs, 3 runs (at most 112 atoms): from 31 s (1 face) to 9.3 min (12 faces) on 16 vCPUs, summing to 11 min.", "r²SCAN relaxation in a fixed cell, 6 runs (cell with vacuum): from 10 s (12 atoms, 81 k-points, 4 steps) to 57 s (30 atoms, 36 k-points, 7 steps) on 16 vCPUs (AMD EPYC), summing to 3.6 min.", "r²SCAN single point, 6 runs: from 18 s (12 atoms, 1,040 k-points) to 56 s (24 atoms, 104 k-points, cell with vacuum) on 16 vCPUs (AMD EPYC), summing to 3.4 min.", "r²SCAN single point, 4 runs: from 16 s (6 atoms, 1,690 k-points) to 80 s (6 atoms, 2,028 k-points) on 4 vCPUs (AMD EPYC), summing to 3.0 min.", "Together these used 4.9 vCPU-hours.", "These runs were for 6 cuts of its faces together."]}}